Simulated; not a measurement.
{"material": "amorphous MgSiO₃ on monolayer WSe₂", "family": "amorphous insulators on monolayer channels", "design": {"channel": "WSe2", "host": "Mg", "guest": "Si", "share": 0.5, "nitrogen": 0}, "what": "one periodic stack of amorphous MgSiO₃ and monolayer WSe₂, with two interfaces", "formula": "Mg29W12H8O91Se24Si29", "method": "A stack is periodic, with one perfect trigonal prismatic sheet of 12 formula units between the two faces of a film of the insulator. The film was melted and quenched alone by the learned potential PET-MAD, with every mass set to 25 u, and four hydrogens on each face, which extra anions balance (two H₂O in an oxide). Restraints kept it within 21 Å, the anions apart, and each hydrogen on an anion near its face. That potential, with D3's dispersion, laid the sheet on the film and set the stack's height. Then r²SCAN+rVV10 relaxed its atoms for up to about eight steps at Γ, and r²SCAN at one other k-point lined up the sheet and the film's middle by the potentials at their atoms. The insulator's edges are medians over 6 cells of the glass alone, which PET-MAD quenched and r²SCAN relaxed. They are from PBE0 with 1/ε∞ of exact exchange, in one snapshot of PET-MAD's zero-point and 300 K vibrations. The sheet is cut from the 2H crystal, as r²SCAN+rVV10 relaxes that. Its edges are the free sheet's in HSE06, each moved as spin–orbit coupling moves r²SCAN's. The code is our DFT code, but for the crystal, the spin–orbit shifts and the glass's ε∞, which are VASP's.", "check_against_measurements": {"summary": "This method failed its check, against 20 barriers for holes by photoemission on MoS₂ and WS₂ of one or more layers. A change of insulator was 1.31 eV off (root mean square), where 0.5 was allowed and predicting no change gives 1.28. The values were 1.0 eV off, and the worst, one each of TiO₂ and ZnO, 2.5 eV. Three changes of channel on silica were 0.95 eV off, against 0.57. Six conduction edges by internal photoemission were from 0.4 eV too low to 1.4 eV too high. These figures are from before hydrogen was tethered to the anions in the melt. The channel's gap, which the barrier for electrons subtracts, is unchecked, as are the density, the permittivity and the bonds.", "properties": {}}, "caveats": ["The barriers rest on the dipoles of the film's faces, which the potential and the assumed amount of hydrogen set, and the standard errors leave that out. The potential feels no long-range field, and nothing keeps a film unpolarised. So a stack's barriers are for the film's middle, between faces whose own can differ by 2 eV. An insulator that is grown on a sheet may meet it quite differently, and its screening of the sheet's gap isn't included.", "A stack has a gap if r²SCAN gives it over 0.3 eV at its one k-point. The others are averaged in, and the mean is unsound if they are the majority.", "By our own rule, a cell is partly crystallised if its cations' strongest Bragg peak is over half a perfect crystal's. Glassy ones have 0.15 to 0.4 of it, and some lie between.", "The hybrid's gaps of these glasses can miss those of real films by about 2 eV either way. Silica's is 9.9 eV against a measured 8.9 (Afanas'ev and Stesmans, 2000).", "The quick quench leaves defects in some films, such as molecules of water, or silicon with under four anions."], "against_photoemission": "This very pair wasn't compared. In the check's SiO₂ on multilayer WSe₂, the insulator's conduction edge over the channel's valence edge is 0.41 eV below one group's measured value. This design may miss by another amount.", "this_stack": {"electron_barrier_ev": 2.71, "hole_barrier_ev": 3.387, "r2scan_gap_at_one_k_point_ev": 2.193}, "mean_of_all_stacks": {"electron_barrier_ev": 2.316, "hole_barrier_ev": 3.781, "percent_with_a_gap": 100.0}, "partly_crystallised": false, "strongest_bragg_peak_of_the_cations": 0.269, "closest_pair_across_without_hydrogen": {"atoms": "Se–O", "angstrom": 3.03}, "hydrogens_on_no_anion": 0, "oxygens_with_two_or_more_hydrogens": 0, "silicons_with_under_four_anions": 0, "quench_ps": 14.7, "structure_from_learned_potential": {"lattice_angstrom": [[11.424, 0.0, 0.0], [-5.712, 9.894, 0.0], [0.0, 0.0, 26.834]], "sites_fractional": [["W", 0.1632, 0.6675, 0.0532], ["Se", 0.8276, 0.3336, 0.9922], ["Se", 0.8297, 0.3345, 0.1153], ["W", 0.329, 0.0008, 0.053], ["Se", 0.9965, 0.6673, 0.9912], ["Se", 0.9966, 0.6686, 0.1148], ["W", 0.1614, 0.1669, 0.0517], ["Se", 0.8287, 0.8342, 0.9903], ["Se", 0.8295, 0.8348, 0.1146], ["W", 0.33, 0.5022, 0.0526], ["Se", 0.995, 0.1678, 0.9904], ["Se", 0.9962, 0.167, 0.1144], ["W", 0.4964, 0.8341, 0.0534], ["Se", 0.163, 0.5014, 0.9911], ["Se", 0.1631, 0.5008, 0.115], ["W", 0.4977, 0.3352, 0.0527], ["Se", 0.1629, 0.9999, 0.9903], ["Se", 0.1602, 0.0007, 0.1136], ["W", 0.6631, 0.668, 0.0529], ["Se", 0.3305, 0.335, 0.9904], ["Se", 0.3288, 0.3335, 0.1128], ["W", 0.8288, 0.0008, 0.0525], ["Se", 0.4968, 0.6685, 0.9908], ["Se", 0.4965, 0.667, 0.1151], ["W", 0.6617, 0.1666, 0.0537], ["Se", 0.3304, 0.8342, 0.9915], ["Se", 0.329, 0.8345, 0.1153], ["W", 0.8292, 0.5018, 0.0534], ["Se", 0.4963, 0.1671, 0.9915], ["Se", 0.495, 0.1679, 0.1152], ["W", 0.9948, 0.8338, 0.0524], ["Se", 0.6638, 0.5018, 0.9909], ["Se", 0.663, 0.502, 0.1153], ["W", 0.9964, 0.3344, 0.0532], ["Se", 0.6616, 0.0009, 0.9911], ["Se", 0.6634, 0.0005, 0.1154], ["O", 0.3242, 0.2006, 0.4641], ["Si", 0.8708, 0.2657, 0.6719], ["O", 0.9878, 0.599, 0.8668], ["O", 0.1393, 0.023, 0.5505], ["Si", 0.3528, 0.0405, 0.6757], ["O", 0.9812, 0.8045, 0.7131], ["O", 0.7931, 0.5319, 0.2721], ["O", 0.5313, 0.8477, 0.7588], ["O", 0.2284, 0.8531, 0.4758], ["Mg", 0.2495, 0.1488, 0.2667], ["Mg", 0.898, 0.2, 0.7781], ["O", 0.3585, 0.9934, 0.7946], ["Si", 0.9006, 0.6101, 0.4], ["O", 0.713, 0.0509, 0.372], ["Mg", 0.5357, 0.6272, 0.5355], ["Mg", 0.304, 0.6951, 0.3032], ["Mg", 0.0939, 0.8528, 0.2389], ["O", 0.4943, 0.9114, 0.8507], ["Si", 0.9325, 0.4397, 0.8507], ["Si", 0.0768, 0.4067, 0.325], ["O", 0.9733, 0.2445, 0.3225], ["O", 0.8124, 0.4801, 0.364], ["Si", 0.0325, 0.9135, 0.3928], ["Mg", 0.6154, 0.1127, 0.4242], ["O", 0.8051, 0.3366, 0.7025], ["O", 0.9584, 0.9811, 0.359], ["O", 0.7456, 0.6746, 0.8523], ["O", 0.1967, 0.9901, 0.3935], ["O", 0.8075, 0.8596, 0.7452], ["O", 0.7851, 0.5895, 0.439], ["O", 0.3712, 0.2638, 0.5612], ["O", 0.517, 0.7922, 0.3332], ["O", 0.9905, 0.9141, 0.4496], ["O", 0.9129, 0.269, 0.5372], ["O", 0.8611, 0.4955, 0.567], ["Mg", 0.9115, 0.1229, 0.3819], ["O", 0.4249, 0.465, 0.4983], ["O", 0.7491, 0.139, 0.637], ["O", 0.2797, 0.1721, 0.8102], ["Mg", 0.7706, 0.1354, 0.2992], ["O", 0.2531, 0.5815, 0.7407], ["O", 0.9884, 0.3415, 0.6301], ["O", 0.7335, 0.2867, 0.2962], ["O", 0.5886, 0.8237, 0.5682], ["Mg", 0.178, 0.0032, 0.4813], ["O", 0.6878, 0.7808, 0.4959], ["O", 0.7477, 0.7196, 0.6631], ["O", 0.3747, 0.1995, 0.32], ["Mg", 0.6136, 0.7349, 0.7499], ["O", 0.9345, 0.1983, 0.7088], ["O", 0.3283, 0.1235, 0.7204], ["O", 0.6256, 0.624, 0.2447], ["Mg", 0.8311, 0.7538, 0.4753], ["O", 0.2448, 0.8735, 0.8762], ["O", 0.5404, 0.248, 0.7818], ["O", 0.2214, 0.7947, 0.2689], ["Si", 0.1234, 0.5761, 0.7656], ["Si", 0.8348, 0.4433, 0.3062], ["Si", 0.6093, 0.9415, 0.8068], ["Si", 0.2313, 0.1437, 0.5877], ["Mg", 0.3597, 0.1806, 0.3911], ["Mg", 0.9516, 0.1658, 0.5884], ["O", 0.5303, 0.5709, 0.7947], ["O", 0.8594, 0.9801, 0.5598], ["O", 0.0177, 0.8092, 0.8202], ["Si", 0.9646, 0.6568, 0.5641], ["O", 0.4279, 0.6927, 0.2448], ["O", 0.0191, 0.7442, 0.6143], ["Si", 0.5565, 0.9422, 0.3505], ["O", 0.6231, 0.2568, 0.5927], ["O", 0.2339, 0.3757, 0.8202], ["O", 0.8001, 0.9792, 0.2808], ["O", 0.9376, 0.1817, 0.4474], ["O", 0.9117, 0.7424, 0.5349], ["Si", 0.7183, 0.9106, 0.5297], ["Mg", 0.3801, 0.5009, 0.257], ["O", 0.2242, 0.4859, 0.2985], ["Mg", 0.9079, 0.9133, 0.8083], ["Mg", 0.0963, 0.7556, 0.6773], ["O", 0.9773, 0.758, 0.3737], ["Si", 0.6051, 0.1283, 0.6228], ["O", 0.5007, 0.6048, 0.6978], ["O", 0.5182, 0.1164, 0.6735], ["O", 0.1841, 0.6988, 0.8072], ["O", 0.0054, 0.4358, 0.7975], ["Si", 0.1785, 0.228, 0.792], ["Mg", 0.2762, 0.87, 0.4027], ["O", 0.2593, 0.0248, 0.2179], ["O", 0.0371, 0.611, 0.7279], ["Mg", 0.9653, 0.8937, 0.5856], ["Mg", 0.9224, 0.6694, 0.7628], ["Mg", 0.6696, 0.3856, 0.4326], ["Mg", 0.6238, 0.7841, 0.2768], ["Mg", 0.0805, 0.1698, 0.6827], ["Si", 0.1471, 0.5819, 0.411], ["O", 0.5097, 0.9936, 0.5911], ["O", 0.5524, 0.0278, 0.3024], ["O", 0.2132, 0.2839, 0.7356], ["O", 0.2877, 0.8832, 0.6886], ["Mg", 0.3553, 0.4849, 0.7479], ["Mg", 0.382, 0.7706, 0.7062], ["Si", 0.1108, 0.7541, 0.8445], ["O", 0.7665, 0.3449, 0.8457], ["O", 0.5949, 0.4419, 0.6724], ["O", 0.7366, 0.5271, 0.7747], ["Si", 0.9117, 0.9385, 0.2978], ["O", 0.5805, 0.4072, 0.8549], ["O", 0.1048, 0.4384, 0.3856], ["O", 0.5782, 0.3552, 0.4996], ["Si", 0.7825, 0.6623, 0.2534], ["O", 0.0551, 0.9928, 0.2714], ["Mg", 0.5417, 0.3701, 0.6027], ["Si", 0.4565, 0.8325, 0.5878], ["O", 0.9808, 0.36, 0.8878], ["Si", 0.6025, 0.2808, 0.8405], ["O", 0.9919, 0.4797, 0.3032], ["O", 0.498, 0.1381, 0.8693], ["Si", 0.2285, 0.7285, 0.5041], ["O", 0.1414, 0.2024, 0.6124], ["O", 0.7114, 0.0334, 0.4998], ["O", 0.9546, 0.9746, 0.6573], ["O", 0.5523, 0.2276, 0.3947], ["O", 0.7501, 0.2613, 0.4681], ["Mg", 0.0017, 0.4426, 0.571], ["O", 0.8171, 0.7732, 0.3004], ["O", 0.5563, 0.5541, 0.5995], ["O", 0.2994, 0.3206, 0.2322], ["O", 0.3956, 0.7494, 0.6366], ["O", 0.291, 0.081, 0.6292], ["O", 0.7044, 0.8783, 0.8318], ["Si", 0.6417, 0.5406, 0.8176], ["Mg", 0.5404, 0.1928, 0.3199], ["O", 0.095, 0.6407, 0.5408], ["Si", 0.5965, 0.5832, 0.6581], ["O", 0.0203, 0.1189, 0.8022], ["O", 0.9051, 0.7405, 0.2151], ["Si", 0.3968, 0.9753, 0.8513], ["O", 0.3573, 0.7726, 0.5396], ["O", 0.2278, 0.619, 0.4643], ["O", 0.4669, 0.9466, 0.3972], ["Si", 0.8402, 0.1902, 0.4861], ["Si", 0.4213, 0.3249, 0.5015], ["O", 0.7142, 0.0959, 0.7983], ["Si", 0.874, 0.8452, 0.693], ["Mg", 0.6693, 0.3744, 0.7221], ["O", 0.2278, 0.6998, 0.371], ["Mg", 0.721, 0.336, 0.5322], ["Si", 0.3743, 0.1351, 0.7766], ["O", 0.01, 0.5839, 0.4279], ["H", 0.3391, 0.0334, 0.2029], ["H", 0.4119, 0.715, 0.212], ["H", 0.3078, 0.3088, 0.1971], ["H", 0.3001, 0.8822, 0.263], ["H", 0.9317, 0.326, 0.9188], ["H", 0.8116, 0.6622, 0.8705], ["H", 0.6611, 0.8044, 0.8551], ["H", 0.2502, 0.3858, 0.8554]]}, "structure_after_r2scan": {"lattice_angstrom": [[11.424, 0.0, 0.0], [-5.712, 9.894, 0.0], [0.0, 0.0, 26.834]], "sites_fractional": [["W", 0.2095, 0.7521, 0.0504], ["Se", 0.8744, 0.4195, 0.9901], ["Se", 0.8761, 0.4193, 0.114], ["W", 0.3756, 0.0864, 0.0508], ["Se", 0.0418, 0.7524, 0.989], ["Se", 0.0445, 0.7536, 0.1133], ["W", 0.2093, 0.2522, 0.0503], ["Se", 0.8756, 0.9185, 0.9889], ["Se", 0.876, 0.9181, 0.1138], ["W", 0.3754, 0.5864, 0.0502], ["Se", 0.0418, 0.2513, 0.9892], ["Se", 0.0432, 0.2521, 0.1134], ["W", 0.5438, 0.9195, 0.0508], ["Se", 0.2078, 0.5848, 0.988], ["Se", 0.2094, 0.586, 0.1131], ["W", 0.5438, 0.4197, 0.0509], ["Se", 0.2092, 0.0854, 0.988], ["Se", 0.2092, 0.0875, 0.1128], ["W", 0.7094, 0.7514, 0.0513], ["Se", 0.3768, 0.4195, 0.9883], ["Se", 0.3763, 0.4204, 0.1121], ["W", 0.8755, 0.0848, 0.0514], ["Se", 0.5436, 0.7527, 0.9884], ["Se", 0.5422, 0.7519, 0.113], ["W", 0.7085, 0.2519, 0.0518], ["Se", 0.3774, 0.92, 0.9888], ["Se", 0.3763, 0.919, 0.1126], ["W", 0.8756, 0.5866, 0.0519], ["Se", 0.5435, 0.253, 0.989], ["Se", 0.5414, 0.2524, 0.1137], ["W", 0.0432, 0.9199, 0.0511], ["Se", 0.7103, 0.5859, 0.9888], ["Se", 0.7088, 0.5853, 0.1141], ["W", 0.0425, 0.419, 0.0512], ["Se", 0.7102, 0.0869, 0.9888], ["Se", 0.7092, 0.0849, 0.1137], ["O", 0.314, 0.1795, 0.4638], ["Si", 0.8584, 0.2459, 0.673], ["O", 0.983, 0.5843, 0.8701], ["O", 0.129, 0.0041, 0.5507], ["Si", 0.3415, 0.0239, 0.6769], ["O", 0.9713, 0.7922, 0.7141], ["O", 0.7883, 0.51, 0.2732], ["O", 0.5214, 0.8317, 0.7614], ["O", 0.2191, 0.8332, 0.4763], ["Mg", 0.238, 0.1182, 0.2635], ["Mg", 0.8867, 0.1846, 0.7792], ["O", 0.35, 0.9811, 0.7966], ["Si", 0.893, 0.5876, 0.4005], ["O", 0.7031, 0.0258, 0.3725], ["Mg", 0.5249, 0.6067, 0.5352], ["Mg", 0.2923, 0.668, 0.3027], ["Mg", 0.0754, 0.8206, 0.2365], ["O", 0.4845, 0.8982, 0.8527], ["Si", 0.9229, 0.4258, 0.8523], ["Si", 0.0696, 0.382, 0.3262], ["O", 0.9646, 0.2201, 0.324], ["O", 0.8056, 0.4564, 0.3648], ["Si", 0.023, 0.8904, 0.392], ["Mg", 0.605, 0.0921, 0.4231], ["O", 0.7934, 0.3176, 0.7036], ["O", 0.9481, 0.9565, 0.3579], ["O", 0.7313, 0.6613, 0.8544], ["O", 0.1871, 0.9684, 0.3928], ["O", 0.7972, 0.8457, 0.7468], ["O", 0.7772, 0.5682, 0.4391], ["O", 0.3624, 0.2433, 0.5614], ["O", 0.5053, 0.7678, 0.3335], ["O", 0.9806, 0.8927, 0.4487], ["O", 0.8974, 0.2476, 0.5379], ["O", 0.8478, 0.476, 0.5673], ["Mg", 0.901, 0.0976, 0.383], ["O", 0.4132, 0.4436, 0.4989], ["O", 0.7373, 0.1187, 0.6381], ["O", 0.2712, 0.1601, 0.8108], ["Mg", 0.7623, 0.1117, 0.2992], ["O", 0.242, 0.5689, 0.7418], ["O", 0.9761, 0.3213, 0.631], ["O", 0.7261, 0.2637, 0.2967], ["O", 0.5769, 0.8032, 0.5676], ["Mg", 0.1676, 0.9829, 0.4814], ["O", 0.6777, 0.7605, 0.4957], ["O", 0.7363, 0.7055, 0.6645], ["O", 0.3631, 0.1723, 0.3175], ["Mg", 0.6026, 0.7191, 0.7495], ["O", 0.9231, 0.1799, 0.71], ["O", 0.3249, 0.1125, 0.7213], ["O", 0.6068, 0.5889, 0.2482], ["Mg", 0.8205, 0.7333, 0.4744], ["O", 0.235, 0.8586, 0.8779], ["O", 0.5326, 0.2354, 0.7839], ["O", 0.2039, 0.7612, 0.2667], ["Si", 0.1115, 0.5632, 0.7662], ["Si", 0.8284, 0.4199, 0.3071], ["Si", 0.5996, 0.9279, 0.809], ["Si", 0.2212, 0.1254, 0.5877], ["Mg", 0.349, 0.1589, 0.3893], ["Mg", 0.9395, 0.1453, 0.5889], ["O", 0.5199, 0.5567, 0.7953], ["O", 0.8473, 0.9598, 0.5601], ["O", 0.0054, 0.7933, 0.8229], ["Si", 0.952, 0.6373, 0.5641], ["O", 0.4169, 0.6652, 0.2444], ["O", 0.0059, 0.7241, 0.6145], ["Si", 0.5466, 0.9184, 0.3504], ["O", 0.6146, 0.2401, 0.5936], ["O", 0.2241, 0.3632, 0.8203], ["O", 0.7894, 0.9544, 0.2802], ["O", 0.9283, 0.1606, 0.4484], ["O", 0.9004, 0.7239, 0.5347], ["Si", 0.707, 0.8899, 0.5294], ["Mg", 0.3775, 0.4738, 0.2563], ["O", 0.2165, 0.4583, 0.2993], ["Mg", 0.8963, 0.9009, 0.8107], ["Mg", 0.0827, 0.7394, 0.6779], ["O", 0.969, 0.7347, 0.3734], ["Si", 0.5945, 0.1091, 0.6226], ["O", 0.4889, 0.5861, 0.6981], ["O", 0.5052, 0.0914, 0.6728], ["O", 0.1718, 0.6874, 0.8072], ["O", 0.9948, 0.4247, 0.7985], ["Si", 0.169, 0.2148, 0.7928], ["Mg", 0.2663, 0.8479, 0.4027], ["O", 0.2403, 0.9893, 0.2143], ["O", 0.0234, 0.5954, 0.7283], ["Mg", 0.9542, 0.8749, 0.5857], ["Mg", 0.9138, 0.6589, 0.7647], ["Mg", 0.6596, 0.3644, 0.4317], ["Mg", 0.6106, 0.758, 0.2771], ["Mg", 0.0712, 0.1562, 0.6828], ["Si", 0.1398, 0.5605, 0.4116], ["O", 0.5043, 0.9795, 0.5877], ["O", 0.5451, 0.0042, 0.3021], ["O", 0.2028, 0.2693, 0.7361], ["O", 0.2725, 0.8671, 0.6911], ["Mg", 0.3436, 0.4709, 0.7486], ["Mg", 0.3717, 0.7619, 0.7092], ["Si", 0.1005, 0.7397, 0.8467], ["O", 0.7565, 0.333, 0.8483], ["O", 0.5883, 0.4271, 0.6732], ["O", 0.7278, 0.5153, 0.7769], ["Si", 0.8999, 0.9122, 0.2971], ["O", 0.5692, 0.3939, 0.8566], ["O", 0.0984, 0.4165, 0.3869], ["O", 0.5675, 0.3339, 0.4991], ["Si", 0.7668, 0.6336, 0.2542], ["O", 0.0419, 0.9633, 0.27], ["Mg", 0.5342, 0.354, 0.6035], ["Si", 0.449, 0.8175, 0.5884], ["O", 0.9701, 0.3398, 0.8866], ["Si", 0.5922, 0.2677, 0.8429], ["O", 0.9854, 0.4557, 0.3041], ["O", 0.4871, 0.1251, 0.8718], ["Si", 0.2176, 0.7082, 0.505], ["O", 0.1318, 0.1854, 0.6119], ["O", 0.6998, 0.0123, 0.4996], ["O", 0.9427, 0.9598, 0.6576], ["O", 0.5419, 0.2072, 0.3935], ["O", 0.7393, 0.2402, 0.4675], ["Mg", 0.9874, 0.4214, 0.5717], ["O", 0.8034, 0.7469, 0.3005], ["O", 0.5476, 0.5372, 0.6001], ["O", 0.2895, 0.2923, 0.2296], ["O", 0.3979, 0.7467, 0.6401], ["O", 0.2776, 0.0626, 0.6305], ["O", 0.6979, 0.8697, 0.8349], ["Si", 0.6307, 0.5272, 0.8193], ["Mg", 0.5309, 0.169, 0.3185], ["O", 0.0814, 0.6205, 0.5405], ["Si", 0.5867, 0.5668, 0.6589], ["O", 0.0111, 0.1061, 0.8034], ["O", 0.883, 0.7126, 0.2136], ["Si", 0.387, 0.9622, 0.8536], ["O", 0.3419, 0.7503, 0.5427], ["O", 0.2206, 0.6002, 0.4653], ["O", 0.4565, 0.926, 0.3964], ["Si", 0.8287, 0.1691, 0.4862], ["Si", 0.4107, 0.3036, 0.5013], ["O", 0.7027, 0.0826, 0.7996], ["Si", 0.8631, 0.8318, 0.6942], ["Mg", 0.6643, 0.3642, 0.7242], ["O", 0.2186, 0.6774, 0.3712], ["Mg", 0.7098, 0.3148, 0.532], ["Si", 0.367, 0.1227, 0.7781], ["O", 0.0025, 0.5622, 0.4288], ["H", 0.3194, 0.9955, 0.1993], ["H", 0.3976, 0.6894, 0.2124], ["H", 0.2814, 0.2823, 0.1941], ["H", 0.2817, 0.8486, 0.2593], ["H", 0.9123, 0.2879, 0.9138], ["H", 0.7924, 0.6485, 0.8756], ["H", 0.6554, 0.794, 0.8575], ["H", 0.2445, 0.3762, 0.8553]]}, "definitions": "The barrier for holes is the channel's valence edge less the insulator's, and that for electrons is the insulator's conduction edge less the channel's. By our own rule, the glass's valence edge passes over one filled level for every 20 anions, which in oxides usually puts it 0.2 to 0.7 eV under the highest, and with nitrogen can put it further. Its conduction edge passes over up to as many empty levels that are spread over fewer than ten atoms.", "run_times": ["r²SCAN and HSE06 on the channel in our DFT code, 2 runs (3 to 12 atoms): 24 to 45 s each on 16 vCPUs (AMD EPYC, Intel Xeon).", "melt, quench and vibrations of the glass with PET-MAD, 6 runs (120 atoms): 3,242 to 4,259 s each on 4 vCPUs (AMD EPYC).", "r²SCAN relaxation of the glass in our DFT code, 6 runs (120 atoms): 161 to 710 s each on 16 vCPUs (Intel Xeon).", "levels of the glass in our DFT code, once with HSE06 and twice with dielectric-dependent PBE0, 6 runs (120 atoms): 285 to 844 s each on 16 vCPUs (AMD EPYC, Intel Xeon).", "melt and quench of the film with PET-MAD, 16 runs (157 atoms): 1,236 to 3,500 s each on 4 vCPUs (AMD EPYC, Intel Xeon).", "relaxation of the sheet on the film with PET-MAD and D3, 16 runs (193 atoms): 312 to 792 s each on 4 vCPUs (AMD EPYC, Intel Xeon).", "r²SCAN+rVV10 relaxation of the stack in our DFT code, 16 runs (193 atoms): 72 to 167 s each on 16 vCPUs (AMD EPYC, Intel Xeon)."]}